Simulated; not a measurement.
{"formula": "Mn2FeZnC", "space_group": "P4/mmm", "property": "relaxed structure and formation energy", "method": {"name": "r²SCAN", "program": "dft", "known_error": "On magnetic metals in our tests, it missed measured formation enthalpies by 0.08 eV per atom and volumes by 2% on average. Its competing phases and elements may have used any of our builds. Put on one zero, their energies agreed within 0.13 meV per atom in nine of ten, but about one magnetic run in fifty ended in another state."}, "notes": ["A learned potential took the relaxation's first steps, and DFT finished it. No distortion of lower symmetry was looked for, except any that an order of spins or orbitals brings, so the crystal may be unstable against one.", "The hull is built from a list of measured and predicted phases of these elements, in the same method. Most of those were relaxed by a learned potential and then loosely by DFT, which in a few left the potential's cell as it was.", "In our tests the cohesive energies of 22 transition metals missed by 0.4 eV per atom on average, and a compound carries its elements' errors in proportion.", "The states at the Fermi level are averaged over about 0.1 eV.", "Our list of phases has no other structure of this formula, so none was compared.", "r²SCAN puts the magnetic metals Cr, Fe and Co too low in energy beside many of their compounds, so one that has been made can seem unstable, most of all where that element is among its competing phases. In our tests, the formation energies of CoSb, Co₂P, Zr₂Co, HfCo₂, FeGe, FeSi and Cr₃Si lay about 0.1 to 0.2 eV per atom above measured ones, but those of Pt's alloys with Cr or Fe (CrPt₃, FePt, FePt₃ and Fe₃Pt) lay about as far below.", "r²SCAN can give a metal moments that are too large, or that the real one lacks, and can choose the wrong order."], "caution": "Some of these results are doubtful; see the notes after them.", "values": {"formation_energy_eV_per_atom": -0.045, "energy_above_hull_meV_per_atom": 38, "cohesive_energy_eV_per_atom": 4.09, "band_gap_eV": 0.0, "states_at_fermi_level_per_eV_per_atom": 0.36, "unenhanced_sommerfeld_coefficient_mJ_per_K2_per_mol_of_atoms": 0.84, "density_g_per_cm3": 6.75, "volume_Å3_per_atom": 11.95, "magnetic_order": "antiferromagnetic", "kind_of_order_is_decided_in_this_method": true, "net_moment_μB_per_formula_unit": 0.0, "dimensions_of_bonding": 3, "is_polar": false, "nearest_neighbours_Å": {"Fe–C": 1.88, "Mn–C": 1.99, "Mn–Zn": 2.74}, "neighbours": {"Mn": "2 C at 1.99 Å (180° apart), 4 Fe at 2.74 Å, 4 Zn at 2.74 Å and 4 Mn at 2.82 Å", "Fe": "2 C at 1.88 Å (180° apart), 8 Mn at 2.74 Å and 4 Zn at 2.82 Å", "Zn": "8 Mn at 2.74 Å and 4 Fe at 2.82 Å [cuboctahedron]", "C": "2 Fe at 1.88 Å and 4 Mn at 1.99 Å [CFe₂Mn₄ octahedron]"}, "shortest_distances_of_other_pairs_Å": {"Fe–Fe": 3.76, "Zn–Zn": 3.76}, "lowest_mixture_of_other_formulas": [{"formula": "Mn3ZnC", "space_group": "Pm-3m", "share_of_atoms": 0.625, "formation_energy_eV_per_atom": -0.117, "structure_is_from": "the Materials Project"}, {"formula": "Fe", "share_of_atoms": 0.2}, {"formula": "MnZn3", "space_group": "Pm-3m", "share_of_atoms": 0.1, "formation_energy_eV_per_atom": -0.101, "structure_is_from": "the Materials Project"}, {"formula": "C", "share_of_atoms": 0.075}], "energy_above_that_mixture_meV_per_atom": 38}, "structure": {"cell": {"a": 3.987, "c": 3.759}, "sites": [["Mn", "2e", 0, 0.5, 0.5], ["Fe", "1a", 0, 0, 0], ["Zn", "1c", 0.5, 0.5, 0], ["C", "1b", 0, 0, 0.5]], "relaxed_in": "r²SCAN", "before_relaxation": {"source": "a calculated one from the Alexandria database", "space_group": "P4/mmm", "cell": {"a": 3.887, "c": 3.753}, "sites": [["Mn", "2e", 0, 0.5, 0.5], ["Fe", "1a", 0, 0, 0], ["Zn", "1c", 0.5, 0.5, 0], ["C", "1b", 0, 0, 0.5]]}}, "notes_on_the_results": {"notes": ["The formation energy is relative to antiferromagnetic δ-Mn (lower in r²SCAN than its usual form), ferromagnetic bcc Fe, hcp Zn and graphite.", "In its magnetic order, a distortion strains the crystal by up to 0.9% and shifts atoms by up to 0.08 Å, which is averaged out in the structure that is given."]}, "run_times": {"relaxation_and_ground_state": ["The learned potential PET-OMat, first guess at the structure, which DFT may not use (5 atoms): 11 s on 4 vCPUs (AMD EPYC).", "r²SCAN single point, 19 runs (spin-polarised): from 6 s (5 atoms, 150 k-points) to 21 s (10 atoms, 384 k-points, light settings) on 4 vCPUs (AMD EPYC), summing to 4.1 min.", "r²SCAN single point, 6 runs (spin-polarised): from 5 s (10 atoms, 7×7×7 k-mesh, light settings) to 24 s (20 atoms, 256 k-points, light settings) on 16 vCPUs (AMD EPYC), summing to 95 s.", "r²SCAN relaxation (5 atoms, 686 k-points, spin-polarised, 5 steps): 20 s on 4 vCPUs (AMD EPYC).", "r²SCAN relaxation, 3 runs (spin-polarised): from 13 s (5 atoms, 600 k-points, 8 steps) to 35 s (20 atoms, 192 k-points, 6 steps) on 16 vCPUs (AMD EPYC), summing to 66 s.", "r²SCAN single point with band energies (20 atoms, 405 k-points, bands at 242 k-points, spin-polarised): 68 s on 16 vCPUs (AMD EPYC).", "Together these used 80 vCPU-minutes."]}}